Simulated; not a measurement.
{"formula": "MgCO3", "space_group": "R-3c", "property": "relaxed structure and ground state", "method": {"name": "r²SCANh", "program": "dft", "in_general": "The crystal is relaxed with density functional theory in a plane-wave PAW code, using r²SCANh, a hybrid of r²SCAN with a tenth of exact exchange, with spin. DFT starts from a learned potential's guess (PET-MAD or PET-OMat) where that lies near the starting structure, and from the starting structure too where the guess goes far. A few collinear magnetic orders are tried wherever a moment survives, and the relaxation keeps the starting symmetry unless such an order lowers it. All this is at 0 K, for perfectly ordered crystals, without zero-point energy, spin–orbit coupling, a Hubbard U or long-range dispersion forces. Here r²SCAN relaxes each crystal first and searches its magnetic orders. r²SCANh then relaxes it again on a coarser k-mesh, and its energy is corrected to the usual mesh by the change that r²SCAN shows between the two. That leaves an error of about 2 meV per atom in an insulator, and up to 20 in a metal. Where both functionals give a crystal no moments and a gap of over 0.15 eV, and r²SCAN shows that the coarser mesh displaces its structure, that is corrected in the same way."}, "structure": {"cell": {"a": 4.623, "c": 14.923}, "sites": [["Mg", "6b", 0, 0, 0], ["C", "6a", 0, 0, 0.25], ["O", "18e", 0.2768, 0, 0.25]], "relaxed_in": "r²SCANh", "starting_structure": "a measured one from the Crystallography Open Database", "before_relaxation": {"space_group": "R-3c", "cell": {"a": 4.635, "c": 15.019}, "sites": [["Mg", "6b", 0, 0, 0], ["C", "6a", 0, 0, 0.25], ["O", "18e", 0.2778, 0, 0.25]]}}, "values": {"volume_Å3_per_atom": 9.21, "density_g_per_cm3": 3.04, "formation_energy_eV_per_atom": -2.226, "band_gap_eV": 6.9, "least_direct_gap_eV": 7.47, "magnetic_order": "none"}, "measured": ["Measured at 297 K: a = 4.635 Å and c = 15.019 Å (Markgraf and Reeder, American Mineralogist 70, 590, 1985; COD 9000971). The relaxed volume is 1.1% smaller. In the measured cell, the relaxed fractional coordinates put every atom within 0.01 Å of its measured place."], "notes_on_the_results": {"notes": ["Relaxed MgCO₃: space group R-3c, 10 atoms in the primitive cell, 9.21 Å³ per atom, 3.04 g/cm³", "Neighbours: Mg has 6 O at 2.10 Å [MgO₆ octahedron]. C has 3 O at 1.28 Å. O has 1 C at 1.28 Å and 2 Mg at 2.10 Å. The shortest Mg–Mg distance is 3.65 Å.", "Formation energy: −2.226 eV per atom, from hcp Mg (space group P6_3/mmc), graphite (space group P6_3/mmc) and O₂ molecules.", "Magnetism: no moments.", "r²SCAN had relaxed the crystal to 9.28 Å³ per atom.", "Band gap (r²SCANh): 6.90 eV, indirect, from a point near k = (0.31, 0.31, 0) to a point near k = (0, 0, 1). The least direct gap is 7.47 eV, at a point near k = (0.02, 0.02, 0.67). On this structure r²SCAN's gap is 5.86 eV, and its least direct gap is 6.48 eV. Here k is in the reciprocal axes of the conventional cell."]}, "run_times": {"this_calculation": ["r²SCAN single point, 4 runs (10 atoms): from 3 s (50 k-points) to 20 s (100 k-points, spin-polarised) on 4 vCPUs (Intel Xeon), summing to 38 s.", "r²SCAN relaxation (10 atoms, 100 k-points, 5 steps): 38 s on 4 vCPUs (Intel Xeon).", "r²SCANh relaxation (10 atoms, 50 k-points, 4 steps): 24 s on 16 vCPUs (Intel Xeon).", "r²SCAN single point with band energies, 3 runs (10 atoms, 100 k-points): from 4 s (bands at 29 k-points) to 10 s (bands at 11 k-points) on 4 vCPUs (Intel Xeon), summing to 21 s.", "r²SCANh single point with band energies (10 atoms, 4×4×4 k-mesh, bands at 4 k-points): 11 s on 16 vCPUs (Intel Xeon).", "Together these used 16 vCPU-minutes."]}}